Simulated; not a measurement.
{"molecule": "GaF3", "what": "The cross section and rate for the ionisation of gallium trifluoride by electrons, with its polarisability, in the gas", "formula": "F3Ga", "about": "Each species is calculated as one molecule in vacuum, in its lowest form found. Molecules are chosen to fill series, and some have never been made.", "series": ["The ions of MF3, in the gas", "The ions of GaF2X, in the gas", "The ions of GaX3, in the gas", "The ions of GaH₃₋ₙFₙ, in the gas", "The ions of GaMe₃₋ₙFₙ, in the gas", "The ions of GaFₙ, in the gas", "The ions of GaF₃₋ₙClₙ, in the gas", "The ions of GaF₃₋ₙBrₙ, in the gas", "The ions of GaF₃₋ₙIₙ, in the gas", "The ions of GaF₃₋ₙ(NH2)ₙ, in the gas", "The ions of GaF₃₋ₙ(OH)ₙ, in the gas"], "method": {"structure": "The lowest form found of the neutral, a singlet, from starts that the learned potential OrbMol-v2 proposed. It was relaxed in ωB97X-D3(BJ), in PySCF.", "cross_section": "The binary-encounter-Bethe (BEB) model of Kim and Rudd (Phys. Rev. A 50, 3954), a formula with no fitted constant, on the binding and kinetic energies of Hartree–Fock orbitals from PySCF 2.15.1. Those are in def2-TZVP. The level with the largest share (100%) of the orbital that ωB97X-D3(BJ)'s ion lacks is moved to ωB97M-V's vertical ionisation energy, as is any that lies above that, and the others keep Hartree–Fock's energies, which are often too deep. The rates depend strongly on those levels, so they're rougher than the peak. It's the total over all the ions that a collision gives, but leaves out excitation followed by autoionisation. Orbitals of like energies are listed together. Atoms beyond Ne have that basis uncontracted, and SBKJC core potentials, after Huo and Kim (Chem. Phys. Lett. 319, 576). Ionisation from those cores is left out.", "on_G₀W₀'s_levels": "The same sum, on ωB97X-D3(BJ)'s orbitals in that basis, with their binding energies from PySCF's G₀W₀ (density-fitted, by analytic continuation), and with no level moved. Each estimates a band of the photoelectron spectrum, without spin–orbit coupling, though beyond about 20 eV a real band often breaks up into satellites. Levels that DFT puts deeper than 40 eV only keep DFT's energies, and are marked so. A level's make-up is Löwdin's, in the free atoms' orbitals.", "dipole_and_polarisability": "ωB97M-V without its VV10 term, in PySCF, with all electrons in x2c-TZVPPall and diffuse functions. The polarisability is the electronic part alone, from the dipole in small static fields."}, "checks_against_measurements": ["On 13 measured peak cross sections of main-group molecules (etchants, CO2 and halides of Si, Ga, Ge and Sn), BEB on Hartree–Fock's levels is off by a mean of 1.54 Å² (20.6%), and it misses the limits that were set beforehand (20% in values, 50% in their differences, and 85% of those with the right sign). Its mean signed error is -9.8%, and its largest is 3.71 Å². Its differences between related molecules are 38% off, and 10 of the 11 that are clearly not zero have the right sign. On those 13, BEB on G₀W₀'s levels is off by 22.7%, and misses the limits too. On 7 more (alcohols, oxides of nitrogen and C2H2), which are too few to judge, the two are off by 12.5% and 20.6%, or 16.1% and 19.5% with a rough value for SiMe4.", "The rates, and the cross sections away from the peak, aren't checked.", "On 240 measured photoelectron bands up to 20 eV, of 50 small closed-shell molecules with no metal (matched in order), G₀W₀ is off by a mean of 0.24 eV (1.6%) and at most 1.0 eV, which passes the limit of 3% that was set beforehand. On 58 measured first bands of closed shells, many with heavy atoms, G₀W₀ is off by a mean of 0.15 eV (1.3%) and at most 0.5 eV, which passes the limit of 3% that was set beforehand. Radicals' aren't checked.", "On 16 measured polarisabilities (of hydrides, halides, three metallocenes and OsO4), ωB97M-V is off by a mean of 0.31 Å³ (3.6%), which passes the limit of 6% that was set beforehand, as do its trends. It had no case like this one, so this counts as unchecked."], "doubts": ["Some of these results are doubtful; see the notes after them."], "vertical_ionisation_energy_eV": {"ωB97M-V": 14.93, "PBE0-D3(BJ)": 14.39, "r²SCAN-D4": 13.84, "B2GP-PLYP-D3(BJ)": 14.9, "CCSD(T)": 15.29}, "Hartree–Fock_orbitals_[binding_eV,kinetic_eV,electrons]": [[17.2, 95.3, 4], [17.4, 86.1, 6, "moved to the ionisation energy"], [18.0, 78.2, 2], [18.4, 79.1, 4], [20.0, 73.4, 2], [34.5, 347.4, 10], [42.7, 108.6, 6], [125.7, 166.6, 6], [181.6, 88.4, 2], [715.3, 1013.4, 6]], "BEB_cross_section_Å²": {"15 eV": 0.00547, "20 eV": 0.617, "30 eV": 2.26, "50 eV": 4.14, "70 eV": 5.04, "100 eV": 5.53, "200 eV": 5.29, "500 eV": 3.71, "1000 eV": 2.45}, "its_peak": {"eV": 124, "Å²": 5.6}, "BEB_rate_coefficient_for_Maxwellian_electrons_m³_per_s": {"kT = 2 eV": {"value": 1.1e-17, "with_the_methods'_highest_and_lowest_ionisation_energies": [9.4e-18, 1.9e-17]}, "kT = 3 eV": {"value": 2e-16, "with_the_methods'_highest_and_lowest_ionisation_energies": [1.9e-16, 2.9e-16]}, "kT = 5 eV": {"value": 2.5e-15, "with_the_methods'_highest_and_lowest_ionisation_energies": [2.4e-15, 3.1e-15]}, "kT = 10 eV": {"value": 2.1e-14, "with_the_methods'_highest_and_lowest_ionisation_energies": [2.1e-14, 2.4e-14]}}, "on_G₀W₀'s_levels": {"G₀W₀_levels_[binding_eV,kinetic_eV,electrons,make-up]": [[15.3, 99.3, 4, "97% F 2p"], [15.4, 88.7, 6, "99% F 2p"], [16.1, 77.0, 2, "89% F 2p"], [16.6, 81.6, 4, "92% F 2p"], [18.3, 72.9, 2, "73% F 2p"], [29.3, 348.0, 10, "97% Ga 3d"], [36.9, 108.7, 6, "87% F 2s"], [107.5, 165.4, 6, "100% Ga 3p", "DFT's"], [158.3, 87.8, 2, "100% Ga 3s", "DFT's"], [673.8, 1012.9, 6, "100% F 1s", "DFT's"]], "BEB_cross_section_Å²": {"20 eV": 0.857, "30 eV": 2.64, "50 eV": 4.73, "70 eV": 5.68, "100 eV": 6.17, "200 eV": 5.88, "500 eV": 4.11, "1000 eV": 2.71}, "its_peak": {"eV": 122, "Å²": 6.24}, "BEB_rate_coefficient_for_Maxwellian_electrons_m³_per_s": {"kT = 2 eV": 1.4e-17, "kT = 3 eV": 2.6e-16, "kT = 5 eV": 3.1e-15, "kT = 10 eV": 2.5e-14}, "agreement": "Its first level, at 15.27 eV, is 2% above ωB97M-V's vertical ionisation energy. Its peak is 11% above that on Hartree–Fock's levels, and its rate at kT = 3 eV is 28% above theirs."}, "in_ωB97M-V": {"dipole_moment_D": 0.01, "mean_polarisability_Å³": 3.65}, "atoms_in_ωB97X-D3(BJ)_Å": "Ga 0.000 0.000 0.000; F 0.343 1.032 -1.344; F 1.223 -0.325 1.177; F -1.568 -0.709 0.169", "notes_on_the_results": {"doubts": ["ωB97M-V is 0.36 eV from CCSD(T) for the vertical ionisation energy, so the main value is unsure."]}, "run_times": ["ωB97X-D3(BJ) relaxations of a neutral species, with its vibrations, and its single points in four functionals and with spin–orbit coupling, and its ions at that structure, its Hartree–Fock orbitals and its dipole in small fields, in PySCF (4 atoms): 140 s on 4 vCPUs (AMD EPYC).", "ωB97X-D3(BJ) single points of a neutral and its cation, with the neutral's Hartree–Fock orbitals and G0W0 levels, in PySCF (4 atoms): 34 s on 4 vCPUs (AMD EPYC)."]}